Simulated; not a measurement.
{"formula": "TiSb", "space_group": "P2_13", "property": "optical response and colour of a metal", "method": {"name": "r²SCAN", "program": "dft", "known_error": "In our tests on 21 metals, its reflectance near 633 nm missed the measured one by 4 percentage points in the median, but by 19 to 28 in copper, TiN and AuAl₂, and in an earlier test by 38 in VN."}, "notes": ["The spectrum is that of independent particles, without local fields or spin–orbit coupling. The free electrons' damping isn't calculated, but taken as 0.1 eV. The transitions between bands are smeared by 0.1 eV, and their lifetimes, which would smooth peaks and dips, are left out.", "A reflectance is a flat surface's at normal incidence, and the colour is that of its mirror reflection in daylight. They and ε are means over polarisations. The film is free-standing and has that mean ε, and the sunlight is AM1.5G. The sphere is far smaller than the wavelength, and a value for a range is a mean over photon energy. The dip is the lowest clear local minimum from 390 to 750 nm, and its place is only rough.", "The lowest plasmon is taken as the first energy at which ε₁ rises through zero with an ε₂ under 2, or under 5 if that zero is sharp. The strongest peak of energy loss can lie far higher. Over 8 eV ε₁ often grazes zero, so the plasmon can be many eV wide, and another zero could have counted. Its energy hasn't been tested against measurement."], "values": {"unscreened_plasma_energy_of_free_electrons_eV": 3.42, "lowest_plasmon_eV": 17.65, "interband_onset_eV": null, "reflectance_percent": {"450 nm": 45, "550 nm": 46, "633 nm": 49, "650 nm": 49}, "permittivity_at_633_nm": {"ε1": 6.5, "ε2": 19}, "dip_in_reflectance": {"wavelength_nm": 520, "reflectance_percent": 43}, "interband_ε2": {"0.5 eV": 30, "0.75 eV": 24, "1 eV": 25, "1.25 eV": 25, "1.5 eV": 23, "2 eV": 19, "3 eV": 17, "5 eV": 14}, "colour_CIELAB": {"L*": 74, "a*": 4, "b*": 2, "C*": 4}, "sunlight_absorbed_by_an_opaque_piece_percent": 49, "daylight_through_a_10_nm_film_percent": 27, "absorption_of_a_small_sphere_in_water_um2_per_um3": {"400 to 700 nm": 12, "700 to 1350 nm": 5.0}, "mean_interband_ε2_from_800_to_2500_nm": 25}, "structure": {"cell": {"a": 5.393}, "sites": [["Ti", "4a", 0.109, 0.109, 0.109], ["Sb", "4a", 0.4079, 0.4079, 0.4079]], "relaxed_in": "r²SCAN", "starting_structure": "a calculated one from the Open Quantum Materials Database"}, "ground_state": {"method": "r²SCAN", "program": "dft", "energy_above_hull_meV_per_atom": 34, "magnetic_order": "none"}, "notes_on_the_results": {"notes": ["The mean ε₁ first rises through zero at 0.70 eV, but with an ε₂ of 28 that is too damped to count as a plasmon. The lowest zero that is sharp, or has little loss, is the plasmon at 17.65 eV.", "Up to 8 eV, the mean ε₂ of the transitions between bands has a local peak of 20 at 4.2 eV. It is already over 1 at 0.3 eV, the lowest energy that is looked at, so no onset is given. A clear window, in which it stays under 1 just above the plasmon, is looked for only where the plasmon lies under 5 eV.", "The absorption of a small sphere of it in water has no strong, clear peak between 0.5 and 5 eV, but rises to 39 μm² per μm³ by 5 eV. The sphere's plasmon needs ε₁ near −3.5 and a small ε₂.", "The remaining notes are on the crystal's structure and ground state.", "The crystal lies 34 meV per atom above another structure of this formula, a measured one (COD 1531830) in space group P6_3/mmc."]}, "run_times": {"this_property": ["r²SCAN single point with independent-particle optics (8 atoms, 432 k-points, 121 bands, k·p interpolation between the k-points): 62 s on 4 vCPUs (AMD EPYC)."]}}